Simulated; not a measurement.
{"formula": "AuInZrTe3", "space_group": "Cmcm", "property": "Mössbauer parameters", "of": {"nucleus": "197Au"}, "method": {"name": "r²SCAN+rVV10", "program": "dft", "known_error": "Those of linear gold(I) were 11 to 38% too small, and those of square-planar gold(III) up to 1.9 mm/s off, most of all where the measured one is near zero."}, "notes": ["Spin–orbit coupling is left out, which can move the gradients at and beside Au, In and Te. In our tests it moved some heavy elements' by next to nothing, and Bi's in Bi₂Se₃ by over half."], "caution": "The crystal's structure or ground state is in some doubt; see the notes after the results.", "structure": {"cell": {"a": 4.094, "b": 14.965, "c": 10.829}, "sites": [["Au", "4c", 0, 0.4626, 0.25], ["In", "4c", 0, 0.767, 0.25], ["Zr", "4a", 0, 0, 0], ["Te", "4c", 0, 0.0849, 0.25], ["Te", "8f", 0, 0.3606, 0.0429]], "relaxed_in": "r²SCAN+rVV10", "starting_structure": "a calculated one from the Open Quantum Materials Database"}, "values": {"sites": {"Au": {"isomer_shift_mm_per_s": null, "quadrupole_splitting_mm_per_s": 0.36, "Vzz_1e21_V_per_m2": 3.31, "asymmetry": 0.44, "Vzz_axis": "along a"}}}, "ground_state": {"method": "r²SCAN+rVV10", "program": "dft", "energy_above_hull_meV_per_atom": 106, "magnetic_order": "none"}, "notes_on_the_results": {"notes": ["The parameters are for atoms at rest. Velocities are for the γ ray of 77.3 keV. The splitting has the sign of eQVzz, for the ground level's tabulated quadrupole moment Q of +547 mb (Stone, IAEA, INDC(NDS)-0833, 2021).", "At Au the isomer shift comes out as +0.42 mm/s.", "By Löwdin's projections in the DFT code, Au's d orbitals hold 9.70 electrons, and dxy + dx²−y² − (dxz + dyz)/2 − dz² is −0.03, with z along the axis of Vzz. These counts move charge from anions to cations, so they compare only between sites with like neighbours, and to about 0.03 electron. A positive imbalance makes Vzz more positive, but uneven p orbitals, which aren't counted, often outweigh it.", "The isomer shift is against a source in Pt, from the density at the nucleus by a straight line that is fitted to the measured shifts of 12 sites. It misses those by nearly a fifth of their range, so the shift isn't given as a value.", "The remaining notes are on the crystal's structure and ground state.", "The ground state's bands, in r²SCAN+rVV10, touch or overlap only slightly, and that functional can close a real gap."]}, "run_times": {"this_property": ["r²SCAN+rVV10 single point with electric field gradients (12 atoms, 648 k-points): 1.9 min on 4 vCPUs (Intel Xeon).", "r²SCAN+rVV10 single point with electric field gradients on a coarser k-mesh as a check (12 atoms, 288 k-points): 52 s on 4 vCPUs (Intel Xeon).", "r²SCAN+rVV10 single point (12 atoms, 288 k-points): 30 s on 16 vCPUs (AMD EPYC).", "Together these used 19 vCPU-minutes."]}}